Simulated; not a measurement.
{"material": "amorphous SiO₂/largely crystalline HfO₂ with an oxide layer of Ag, at 10.9×10¹⁴ cations/cm²", "family": "thinner and thicker dipole layers between amorphous silica and largely crystalline hafnia", "design": {"dopant": "Ag", "codopant": null, "share": 50, "cations": 12}, "added_cations_1e14_per_cm2": {"Ag": 10.88}, "method": "Learned potentials made this structure. NEP89 quenched the two films, and PET-MAD relaxed them, and then, with every mass set to 25 u, melted the middle of the stack at 5000 K, held it at 3200 K for 4.5 ps, cooled it to 1400 K in 9 ps and then to 100 K, and relaxed it. r²SCAN at 500 eV (PAW, Γ point, dipole correction) then relaxed it for up to 12 steps, towards 0.12 eV/Å. Atoms tagged 0 stayed where the potentials put them, and those tagged 2 moved as one body. The undoped stacks' and crystalline oxides' values were calculated beforehand in the DFT code, with the same PAW files. A threshold shift is the vacuum step of a blank, which is the same stack with a layer of HfO₂, less this stack's. The blank's layer has as many cations as this one. What HSE06 adds to the blank is taken from a blank with eight. No cell was tested for whether bonds still join the silica to the hafnia.", "check_against_measurements": "At this dose the method failed its check. With La, Al and Y, mean shifts from the blank were 0.37 V off, where predicting no shift gives 0.29, though the three came out in the measured order. From the stack with no layer, which wasn't the check's zero, they were 0.20 V off. The measured values were interpolated or scaled from other doses, and the other elements and quantities are unchecked at this one. No measured shift was compared for Ag.", "limits": "There is no silicon channel, gate metal or fixed charge, and the layer was put at the interface by hand. The potentials have no explicit long-range electrostatics. PET-MAD's energies favour large dipoles more than r²SCAN's do, so it probably exaggerates differences between layers. The slab's free faces can set its gap. The melt's height is fixed by an assumed volume for each oxide, which the added thickness mostly repeats.", "note": "This is one small glass. Its step scatters from glass to glass by 0.6 to 1.2 V, depending on the layer, so only the mean of many is a prediction. A state's shares are as the DFT code divides it among the atoms, and another division would give other shares.", "zero_of_the_shifts": "The blank only adds HfO₂ to HfO₂, which should shift nothing, yet its vacuum step lies 0.41 ± 0.05 V from that of the stack with no layer, for an unknown cause. So the zero of these shifts is unsure by about that much, and those from the blank were mostly more negative than the measured ones.", "threshold_shift_of_all_cells_V": {"mean": -1.134, "standard_error": 0.082, "cells": 111, "mean_from_the_stack_with_no_layer": -0.73}, "r2SCAN": {"vacuum_step_hafnia_less_silica_eV": -0.552, "slab_gap_eV": 1.121, "highest_filled_state_shares": {"Si": 0.0, "O": 0.47, "Hf": 0.02, "Ag": 0.5}, "lowest_empty_state_shares": {"Si": 0.01, "O": 0.36, "Hf": 0.02, "Ag": 0.6}, "threshold_shift_V": -0.812, "largest_force_left_eV_per_angstrom": 0.724, "dopants": {"Ag": {"effective_coordination_number": 2.78, "oxygen_bond_angstrom": 2.264, "share_of_its_oxygens_on_Si": 0.4, "share_of_its_oxygens_on_Hf": 0.7}}, "Si_O_Si_bridges": 44, "oxygens_on_one_Si": 8, "O_O_bonds": 0}, "structure_from_the_learned_potentials": {"cell_angstrom": [10.5, 10.5, 30.0], "elements": "Si O O O O Si Si O O O Si O Si O O Si Si O Si Si O O O O O O O Si O O Si O O O O O O O Si O Si Si O O Si O Si O O O O Si O O O O Si O O O Si O O Si O O Si O O Si Si Si O O O O Hf O O Hf Hf O O O O O Hf O O O O O Hf O O O Hf O O O O O O Hf O O Hf Hf Hf O O O O O Hf O O Hf Hf Hf O O Hf O O Hf O O O O Hf Hf O O Hf O Hf O Hf Hf O Hf Hf O Ag Ag O Ag O Ag Ag Ag O Ag O Ag Ag Ag Ag O O Ag", "tags": "111110100100100011010101010011010011110010011010100100100001111001011011112111211211121112121122212211112122121221111112222221212122112222122222111111111111111111", "positions_angstrom": [[8.63, 3.029, 12.905], [5.535, 4.384, 11.983], [2.814, 8.522, 11.291], [10.269, 4.538, 16.964], [8.553, 4.615, 13.15], [1.683, 9.349, 6.19], [9.176, 6.877, 9.883], [3.358, 4.165, 8.785], [4.925, 0.256, 5.947], [8.617, 8.214, 10.611], [9.61, 0.079, 6.374], [5.833, 0.377, 8.414], [3.132, 1.801, 11.723], [0.012, 7.313, 9.066], [5.95, 8.423, 5.618], [5.747, 9.278, 8.684], [8.087, 1.802, 10.272], [2.124, 3.001, 12.132], [7.364, 8.308, 6.462], [5.876, 2.805, 12.011], [2.105, 6.207, 8.033], [0.615, 4.967, 12.938], [8.967, 1.576, 6.196], [8.393, 9.46, 13.042], [4.511, 8.769, 7.738], [5.289, 8.791, 10.171], [7.072, 8.589, 8.045], [4.584, 9.181, 6.144], [8.544, 0.282, 10.681], [2.431, 0.421, 12.197], [1.116, 0.447, 8.495], [4.57, 1.96, 12.494], [8.209, 4.13, 6.886], [3.106, 8.949, 5.466], [5.336, 5.557, 14.375], [3.2, 5.313, 12.767], [6.524, 2.182, 10.663], [9.527, 7.036, 13.419], [8.014, 2.541, 7.118], [8.266, 6.064, 8.786], [8.839, 5.3, 17.008], [0.682, 6.831, 7.661], [0.907, 7.991, 6.583], [0.207, 9.38, 11.881], [4.806, 5.602, 12.881], [1.533, 2.036, 8.48], [9.059, 9.465, 11.571], [8.243, 2.182, 8.69], [1.688, 5.099, 10.559], [2.145, 10.183, 7.501], [6.48, 2.259, 6.71], [1.706, 9.718, 11.352], [10.131, 0.107, 7.931], [10.202, 5.732, 7.005], [7.043, 2.492, 13.183], [7.892, 6.78, 6.293], [8.597, 5.654, 7.236], [3.987, 2.076, 7.52], [8.492, 9.428, 6.054], [9.514, 5.819, 11.042], [1.935, 4.617, 12.088], [3.812, 6.521, 9.905], [8.943, 2.732, 11.326], [5.31, 1.259, 7.151], [0.48, 10.253, 5.495], [3.489, 1.909, 10.15], [3.064, 2.584, 8.718], [1.386, 10.34, 9.921], [4.977, 7.068, 12.148], [2.675, 5.5, 9.353], [4.217, 7.751, 10.874], [9.668, 5.68, 12.639], [9.611, 2.352, 13.958], [5.881, 2.54, 18.54], [1.92, 9.298, 22.72], [7.273, 0.131, 20.865], [7.353, 9.538, 19.233], [8.638, 6.619, 16.118], [8.918, 9.298, 22.718], [3.454, 9.602, 19.026], [1.976, 6.786, 20.294], [3.67, 8.971, 24.533], [3.552, 9.968, 16.983], [3.615, 5.539, 20.913], [8.994, 8.304, 18.874], [1.915, 1.325, 22.518], [8.771, 8.175, 14.858], [0.081, 5.44, 20.783], [3.959, 7.873, 19.936], [5.419, 4.046, 22.718], [0.228, 2.759, 20.7], [8.92, 4.049, 22.722], [5.354, 6.505, 20.406], [5.488, 10.311, 18.939], [3.668, 1.278, 24.473], [0.168, 6.531, 24.483], [3.67, 10.41, 23.002], [7.542, 4.3, 16.961], [7.169, 6.529, 24.478], [1.92, 4.049, 22.717], [7.308, 9.355, 15.621], [8.955, 3.057, 18.939], [3.792, 2.627, 20.419], [5.437, 1.516, 20.335], [0.171, 3.72, 24.532], [2.969, 3.364, 15.489], [5.418, 7.825, 24.108], [0.168, 10.412, 23.003], [7.159, 4.055, 19.111], [7.167, 3.72, 24.534], [0.096, 0.191, 20.917], [0.168, 8.973, 24.532], [8.916, 1.326, 22.522], [1.692, 2.916, 18.646], [0.219, 4.198, 19.087], [5.642, 5.501, 18.704], [0.172, 7.939, 20.729], [8.982, 1.676, 20.454], [8.913, 6.833, 20.375], [8.918, 7.826, 24.109], [8.92, 6.577, 22.524], [3.67, 6.529, 24.48], [5.418, 2.574, 24.108], [5.416, 1.324, 22.522], [0.168, 1.279, 24.475], [1.986, 1.744, 20.4], [7.167, 8.971, 24.533], [7.135, 2.665, 20.698], [5.416, 6.572, 22.525], [8.967, 0.321, 18.863], [8.919, 2.574, 24.108], [1.918, 7.826, 24.112], [1.672, 5.652, 18.744], [7.222, 5.372, 20.828], [0.169, 5.164, 23.009], [5.42, 9.296, 22.716], [3.67, 5.163, 23.007], [7.169, 1.278, 24.479], [0.145, 9.43, 19.363], [7.169, 5.161, 23.006], [1.917, 6.577, 22.528], [1.919, 2.574, 24.104], [7.17, 10.412, 23.005], [3.668, 3.72, 24.532], [9.965, 0.507, 14.789], [5.407, 9.634, 16.186], [8.808, 5.63, 18.698], [7.09, 1.898, 16.734], [3.621, 0.128, 20.802], [1.698, 9.488, 16.172], [7.092, 0.555, 14.319], [3.352, 1.504, 16.312], [10.278, 9.139, 15.6], [2.245, 5.046, 16.673], [6.973, 7.888, 20.303], [0.593, 1.642, 17.1], [5.214, 3.309, 15.15], [3.894, 3.754, 18.309], [1.058, 2.963, 14.714], [1.754, 0.326, 18.939], [1.8, 8.342, 18.848], [5.32, 5.741, 16.541]]}, "structure_after_r2SCAN": {"cell_angstrom": [10.5, 10.5, 30.0], "elements": "Si O O O O Si Si O O O Si O Si O O Si Si O Si Si O O O O O O O Si O O Si O O O O O O O Si O Si Si O O Si O Si O O O O Si O O O O Si O O O Si O O Si O O Si O O Si Si Si O O O O Hf O O Hf Hf O O O O O Hf O O O O O Hf O O O Hf O O O O O O Hf O O Hf Hf Hf O O O O O Hf O O Hf Hf Hf O O Hf O O Hf O O O O Hf Hf O O Hf O Hf O Hf Hf O Hf Hf O Ag Ag O Ag O Ag Ag Ag O Ag O Ag Ag Ag Ag O O Ag", "tags": "111110100100100011010101010011010011110010011010100100100001111001011011112111211211121112121122212211112122121221111112222221212122112222122222111111111111111111", "positions_angstrom": [[8.611, 3.03, 12.868], [5.452, 4.39, 11.852], [2.767, 8.54, 11.3], [10.374, 4.316, 16.446], [8.589, 4.616, 13.117], [1.683, 9.349, 6.19], [9.18, 6.864, 9.88], [3.358, 4.165, 8.785], [4.925, 0.256, 5.947], [8.603, 8.193, 10.606], [9.61, 0.079, 6.374], [5.833, 0.377, 8.414], [3.145, 1.81, 11.71], [0.012, 7.313, 9.066], [5.95, 8.423, 5.618], [5.747, 9.278, 8.684], [8.061, 1.799, 10.264], [2.174, 3.046, 12.091], [7.364, 8.308, 6.462], [5.855, 2.83, 11.964], [2.105, 6.207, 8.033], [0.641, 4.979, 12.923], [8.967, 1.576, 6.196], [8.247, 9.396, 13.028], [4.511, 8.769, 7.738], [5.252, 8.834, 10.165], [7.072, 8.589, 8.045], [4.584, 9.181, 6.144], [8.47, 0.267, 10.697], [2.381, 0.456, 12.176], [1.116, 0.447, 8.495], [4.596, 1.911, 12.439], [8.209, 4.13, 6.886], [3.106, 8.949, 5.466], [5.494, 5.642, 14.205], [3.204, 5.399, 12.753], [6.505, 2.198, 10.617], [9.556, 7.079, 13.289], [8.014, 2.541, 7.118], [8.266, 6.064, 8.786], [8.924, 5.023, 16.544], [0.682, 6.831, 7.661], [0.907, 7.991, 6.583], [0.135, 9.45, 11.907], [4.827, 5.632, 12.788], [1.533, 2.036, 8.48], [8.987, 9.453, 11.574], [8.243, 2.182, 8.69], [1.681, 5.122, 10.55], [2.145, 10.183, 7.501], [6.48, 2.259, 6.71], [1.651, 9.736, 11.363], [10.131, 0.107, 7.931], [10.202, 5.732, 7.005], [7.022, 2.574, 13.114], [7.892, 6.78, 6.293], [8.597, 5.654, 7.236], [3.987, 2.076, 7.52], [8.492, 9.428, 6.054], [9.53, 5.777, 11.001], [1.965, 4.655, 12.079], [3.794, 6.55, 9.881], [8.942, 2.721, 11.292], [5.31, 1.259, 7.151], [0.48, 10.253, 5.495], [3.484, 1.883, 10.13], [3.064, 2.584, 8.718], [1.34, 10.317, 9.914], [4.989, 7.112, 12.08], [2.675, 5.5, 9.353], [4.176, 7.786, 10.85], [9.694, 5.677, 12.602], [9.594, 2.317, 13.884], [6.121, 2.22, 17.987], [2.052, 9.04, 22.176], [7.442, -0.146, 20.221], [7.524, 9.247, 18.482], [8.644, 6.382, 15.755], [9.051, 9.04, 22.175], [3.601, 9.35, 18.493], [2.134, 6.536, 19.757], [3.803, 8.714, 23.989], [3.623, 9.692, 16.394], [3.748, 5.288, 20.37], [9.188, 8.013, 18.343], [2.048, 1.068, 21.975], [8.706, 8.095, 14.785], [0.19, 5.177, 20.252], [4.079, 7.621, 19.419], [5.552, 3.789, 22.175], [0.361, 2.489, 20.164], [9.052, 3.792, 22.178], [5.498, 6.291, 19.893], [5.592, 10.032, 18.391], [3.801, 1.021, 23.929], [0.3, 6.274, 23.94], [3.803, 10.153, 22.458], [7.662, 3.985, 16.46], [7.302, 6.272, 23.934], [2.053, 3.792, 22.173], [7.532, 9.177, 16.174], [9.089, 2.759, 18.395], [3.974, 2.329, 19.892], [5.623, 1.2, 19.774], [0.304, 3.462, 23.988], [3.331, 3.155, 15.002], [5.551, 7.568, 23.565], [0.301, 10.155, 22.459], [7.286, 3.776, 18.655], [7.3, 3.462, 23.99], [0.217, -0.078, 20.374], [0.301, 8.716, 23.988], [9.049, 1.068, 21.978], [1.863, 2.71, 18.157], [0.353, 3.945, 18.586], [5.766, 5.198, 18.241], [0.33, 7.678, 20.199], [9.122, 1.375, 19.922], [9.044, 6.585, 19.853], [9.051, 7.568, 23.566], [9.053, 6.32, 21.981], [3.803, 6.272, 23.937], [5.551, 2.317, 23.564], [5.549, 1.067, 21.978], [0.301, 1.022, 23.931], [2.153, 1.492, 19.89], [7.3, 8.714, 23.989], [7.28, 2.41, 20.206], [5.549, 6.315, 21.981], [9.17, 0.062, 18.259], [9.052, 2.317, 23.564], [2.051, 7.569, 23.569], [1.762, 5.42, 18.208], [7.354, 5.14, 20.322], [0.302, 4.907, 22.466], [5.553, 9.039, 22.173], [3.802, 4.906, 22.464], [7.302, 1.021, 23.936], [0.312, 9.14, 18.834], [7.302, 4.904, 22.463], [2.05, 6.32, 21.984], [2.052, 2.317, 23.561], [7.303, 10.155, 22.462], [3.801, 3.463, 23.989], [9.85, 0.422, 14.624], [5.51, 9.24, 15.836], [8.894, 5.326, 18.212], [8.054, 1.495, 16.559], [3.745, -0.148, 20.272], [1.754, 9.283, 15.638], [6.879, 0.424, 14.179], [3.532, 1.246, 15.751], [10.205, 9.042, 15.464], [2.489, 4.862, 16.18], [7.096, 7.631, 19.618], [0.798, 1.315, 16.75], [5.626, 3.147, 15.436], [4.051, 3.485, 17.842], [1.201, 2.819, 14.556], [1.916, 0.079, 18.424], [1.957, 8.083, 18.295], [5.35, 5.766, 16.246]]}, "run_times": ["melt and quench of 2 cells with the learned potential PET-MAD, 64 runs (162 atoms): 2,714 to 6,648 s each on 4 vCPUs (AMD EPYC, Intel Xeon).", "r²SCAN relaxation, 126 runs (162 atoms): 126 to 1,139 s each on 16 vCPUs (AMD EPYC, Intel Xeon).", "HSE06 single point, 3 runs (162 atoms): 479 to 527 s each on 16 vCPUs (AMD EPYC)."]}